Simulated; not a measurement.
{"formula": "GdBiTe3", "space_group": "R3m", "property": "relaxed structure and formation energy", "method": {"name": "r²SCAN+rVV10", "program": "dft", "known_error": "On layered crystals in our tests, it missed measured formation enthalpies by 0.08 eV per atom and volumes by 1.9% on average. Its competing phases and elements may have used any of our builds. Put on one zero, their energies agreed within 0.13 meV per atom in nine of ten, but about one magnetic run in fifty ended in another state."}, "notes": ["A learned potential took the relaxation's first steps, and DFT finished it. No distortion of lower symmetry was looked for, except any that an order of spins or orbitals brings, so the crystal may be unstable against one.", "The values with spin–orbit coupling rest on a further run, with no atom moved and the spins started along c. All the others leave it out. In our tests on four compounds of Pb, formation energies lay 0.12 eV per atom below measured enthalpies on average without the coupling, and 0.03 below with it.", "The hull is built from a list of measured and predicted phases of these elements, in the same method. Most of those were relaxed by a learned potential and then loosely by DFT, which in a few left the potential's cell as it was.", "Without spin–orbit coupling, which lowers free atoms of Tl, Pb, Bi and Po, the cohesive energy is too high.", "A label such as Te1 counts that element's sites, in the structure's order.", "Our list of phases has no other structure of this formula, so none was compared.", "Its gap is called direct or indirect in the zone of the magnetic cell, which is twice as large as the crystal's primitive cell and folds its bands.", "Its two gaps alone don't show whether spin–orbit coupling has inverted the bands.", "Without spin–orbit coupling, the gap in r²SCAN+rVV10 of a compound of Pb, Bi or Po can be far wider than the real one, as it is in PbTe and Bi₂Te₃.", "With spin–orbit coupling a gap in r²SCAN+rVV10 is usually too narrow, unless the bands are inverted, so it needn't be nearer the real one than the gap without.", "r²SCAN+rVV10 can choose the wrong magnetic order, or give one to a crystal that really has none."], "structure": {"cell": {"a": 4.387, "c": 31.386}, "sites": [["Gd", "3a", 0, 0, 0], ["Bi", "3a", 0, 0, 0.2023], ["Te", "3a", 0, 0, 0.3855], ["Te", "3a", 0, 0, 0.6047], ["Te", "3a", 0, 0, 0.8157]], "relaxed_in": "r²SCAN+rVV10", "before_relaxation": {"source": "a calculated one, made by putting other elements into a structure from the Materials Project or the Crystallography Open Database and relaxing it with the learned potential PET-OMat", "space_group": "R3m", "cell": {"a": 4.435, "c": 31.995}, "sites": [["Gd", "3a", 0, 0, 0], ["Bi", "3a", 0, 0, 0.2042], ["Te", "3a", 0, 0, 0.3841], ["Te", "3a", 0, 0, 0.6049], ["Te", "3a", 0, 0, 0.8184]]}}, "values": {"formation_energy_eV_per_atom": -0.927, "energy_above_hull_meV_per_atom": 30, "cohesive_energy_eV_per_atom": 3.8, "band_gap_eV": 1.24, "gap_is_direct": true, "least_direct_gap_eV": 1.24, "density_g_per_cm3": 7.13, "volume_Å3_per_atom": 34.88, "magnetic_order": "antiferromagnetic", "kind_of_order_is_decided_in_this_method": true, "net_moment_μB_per_formula_unit": 0.0, "formation_energy_with_spin_orbit_eV_per_atom": -0.888, "band_gap_with_spin_orbit_eV": 0.12, "dimensions_of_bonding": 2, "is_polar": true, "nearest_neighbours_Å": {"Gd–Te": 3.02, "Bi–Te": 3.04}, "neighbours": {"Gd": "6 Te (3 at 3.02 and 3 at 3.19 Å) [GdTe₆ octahedron, angles 87 to 93°]", "Bi": "6 Te (3 at 3.04 and 3 at 3.33 Å) [BiTe₆ octahedron, angles 82 to 93°]", "Te1": "3 Gd at 3.02 Å", "Te2": "3 Gd at 3.19 Å and 3 Bi at 3.33 Å", "Te3": "3 Bi at 3.04 Å"}, "lowest_mixture_of_other_formulas": [{"formula": "Bi2Te3", "space_group": "R-3m", "share_of_atoms": 0.5, "formation_energy_eV_per_atom": -0.268, "structure_is_from": "the Materials Project"}, {"formula": "Gd2Te3", "space_group": "Pnma", "share_of_atoms": 0.5, "formation_energy_eV_per_atom": -1.648, "structure_is_from": "the Materials Project"}], "energy_above_that_mixture_meV_per_atom": 30}, "notes_on_the_results": {"notes": ["Through its 6 Te, Gd shares edges with 6 Gd and 3 Bi, and corners with 3 Bi. Through its 6 Te, Bi shares edges with 3 Gd and 6 Bi, and corners with 3 Gd.", "The strongest bonds, judged by their lengths, form layers, and the shortest contact between those is Te–Te at 3.96 Å.", "The formation energy is relative to ferromagnetic hcp Gd, rhombohedral Bi and trigonal Te."]}, "run_times": {"relaxation_and_ground_state": ["r²SCAN+rVV10 single point, 8 runs (spin-polarised): from 5 s (5 atoms, 64 k-points, light settings) to 19 s (5 atoms, 128 k-points, light settings) on 4 vCPUs (Intel Xeon), summing to 79 s.", "r²SCAN+rVV10 relaxation, 3 runs (5 atoms, spin-polarised): from 53 s (64 k-points, 8 steps) to 86 s (392 k-points, 8 steps) on 4 vCPUs (Intel Xeon), summing to 3.5 min.", "r²SCAN+rVV10 relaxation (10 atoms, 196 k-points, spin-polarised, 7 steps): 63 s on 16 vCPUs (Intel Xeon 6975P-C).", "r²SCAN+rVV10 single point with band energies, 3 runs (10 atoms, spin-polarised): from 20 s (25 k-points, bands at 10 k-points) to 88 s (196 k-points, bands at 51 k-points) on 4 vCPUs (Intel Xeon 6975P-C), summing to 2.6 min.", "r²SCAN+rVV10 single point with band energies, 2 runs (10 atoms, 196 k-points, spin-polarised): 3 s (bands at 11 k-points) and 4 s (bands at 5 k-points) on one H100 GPU.", "r²SCAN+rVV10+SOC single point with band energies (10 atoms, 25 k-points, bands at 10 k-points): 2.4 min on 4 vCPUs (AMD EPYC 7R32).", "r²SCAN+rVV10+SOC single point with band energies (10 atoms, 25 k-points, with a search for the band edges over many further k-points): 67 s on 16 vCPUs (AMD EPYC).", "Together these used 74 vCPU-minutes and 7 s of an H100."]}}